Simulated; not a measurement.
{"formula": "HgBeTe2", "space_group": "I-42d", "property": "point defect", "of": {"defect": "Be vacancy"}, "method": {"name": "HSE06 supercell at one k-point, with the atoms held where r²SCAN+rVV10 left them after a search in PBEsol, and corrected for its size", "program": "VASP 6.6.1, with our DFT code for the band gap and the permittivities, and pydefect 0.10.1 for the correction", "known_error": "This sort of defect wasn't checked systematically, but donors' levels deeper than 0.1 eV were 0.3 eV from measured ones on average, and anion vacancies' 0.5 eV."}, "notes": ["Charges from +2 to −2 were calculated, in a supercell of 48 atoms whose images lie 11.3 Å apart. There, at one mean-value k-point, away from Γ, VASP relaxed 26 defect structures with PBEsol, and then, with r²SCAN+rVV10, the best at each charge that the defect held. A relaxation stops, often at its first step in the second functional, once it is predicted to gain under 4 meV more in the first or 8 meV in the second, and that gain is counted. One that runs out of steps may have up to 50 meV left. The size correction (after Kumagai and Oba) uses a static permittivity of 14.5 to 15.0 by axis.", "The remaining notes are on the crystal's structure and ground state.", "The gap in r²SCAN+rVV10 is typically 20 to 30% too narrow, by our tests.", "With spin–orbit coupling a gap in r²SCAN+rVV10 is usually too narrow, so it needn't be nearer the real one than the gap without."], "caution": "Some of these results are doubtful; see the notes after them.", "structure": {"cell": {"a": 6.127, "c": 11.804}, "sites": [["Hg", "4a", 0, 0, 0], ["Be", "4b", 0, 0, 0.5], ["Te", "8d", 0.3021, 0.25, 0.125]], "relaxed_in": "r²SCAN+rVV10", "starting_structure": "a calculated one from the Alexandria database"}, "values": {"host_band_gap_eV": 1.91, "stable_charges": null, "transition_levels": [{"charges": "+2/+1", "above_valence_band_eV": null, "below_conduction_band_eV": null}, {"charges": "+1/-1", "above_valence_band_eV": null, "below_conduction_band_eV": null}, {"charges": "-1/-2", "above_valence_band_eV": null, "below_conduction_band_eV": null}]}, "ground_state": {"method": "r²SCAN+rVV10", "program": "our DFT code", "energy_above_hull_meV_per_atom": 13, "magnetic_order": "none"}, "notes_on_the_results": {"notes": ["VASP then ran HSE06 on five of the defect's structures and on the perfect cell, with the atoms held. Those are the states that were stable in r²SCAN or might become so, and the hybrid hasn't tested any other charge. The valence-band top is the perfect cell's highest level, moved by r²SCAN's step from its k-point to the true top, and the gap of 1.9 eV is HSE06's by our DFT code. These values leave out spin–orbit coupling, which narrows the ground state's gap by 0.27 eV.", "At a charge of 0 it was run only without spin, between two states that have spin. So a lower state there may have been missed, and the level that skips it isn't settled.", "A carrier is widely spread in the hybrid. In so small a cell its exchange with itself and the size correction then make its level too deep, so that isn't settled. In our tests such acceptors came out 0.15 to 0.35 eV deeper than measured.", "As the Fermi level rises through the gap, the defect's charge seems to go from +2 to +1, then −1, then −2. (+2/+1) isn't settled, and came out 0.05 eV above the valence-band top and 1.86 eV below the conduction-band bottom. (+1/−1) isn't settled, and came out 0.20 eV above the valence-band top and 1.70 eV below the conduction-band bottom. It takes more than one electron at once, but there the charge 0 lies 0.08 eV higher, so near that a negative U isn't shown. (−1/−2) isn't settled, and came out 0.46 eV above the valence-band top and 1.44 eV below the conduction-band bottom.", "Counting from the valence-band top, the study from r²SCAN+rVV10's energies, in the same gap, has (+2/0) at 0.08 eV; (0/−1) at 0.20 eV; (−1/−2) at 0.33 eV.", "At a charge of −2, its 4 nearest Te (at first 2.45 Å away) move about 0.1 Å inwards. At a charge of −1, with one unpaired electron and 36% of the atoms' spin on two Te, its 4 nearest Te (at first 2.45 Å away) move about 0.1 Å inwards. At a charge of +1, with one unpaired electron and 44% of the atoms' spin on two Te, its 4 nearest Te (at first 2.45 Å away) move by up to 0.4 Å inwards, and two Te have formed a bond of 2.85 Å. At a charge of +2, its 4 nearest Te (at first 2.45 Å away) move about 0.3 Å inwards, and 4 atoms have between them formed 2 Te–Te bonds of 2.84 to 2.91 Å.", "At a charge of +1 and −1 a carrier has a wide orbital, which in so small a cell gains up to 0.10 eV too much by exchange with itself, so it may be bound that much less.", "At a charge of 0 or above, the vacancy's holes can bond the anions around it in many ways. So further starting structures brought those anions together, or moved one towards the empty site. The most promising new structures, if any, were also relaxed in r²SCAN+rVV10, and count where it finds them clearly lower. A still lower one isn't ruled out. That near the valence-band top, and at so high a charge, (+2/+1) may not lie in the gap at all, given the error of the correction for the cell's size."]}, "run_times": {"this_property": ["Our DFT code, r²SCAN single point, 2 runs (8 atoms): 9 s (75 k-points) and 15 s (200 k-points) on 4 vCPUs (AMD EPYC).", "Our DFT code, r²SCAN single point with band energies, 3 runs (8 atoms): from 8 s (5×5×5 k-mesh, bands at 4 k-points) to 14 s (75 k-points, bands at 19 k-points) on 4 vCPUs (AMD EPYC), summing to 36 s.", "Our DFT code, HSE06 single point with band energies (8 atoms, 75 k-points, bands at 3 k-points): 49 s on 16 vCPUs (AMD EPYC).", "Our DFT code, r²SCAN DFPT Γ-point phonons, permittivity and Born charges with their ground state (8 atoms, 5×5×5 k-mesh, 7×7×7 k-mesh for the density and further k-points of its own for the field's response): 84 s on 16 vCPUs (AMD EPYC).", "pydefect, finite-size charge corrections, 28 runs: 2 to 3 s each on 4 vCPUs (AMD EPYC), summing to 72 s.", "Its runs, timed or not, include those on the perfect crystal, and the semilocal search for the defect's structures."]}}